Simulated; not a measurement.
{"material": "amorphous Si₆₈Al₂₆B₆ oxynitride with 18% N", "nominal_atomic_percent": {"Al": 9.67, "B": 2.23, "N": 11.3, "O": 51.49, "Si": 25.3}, "how_its_cells_were_made": "The learned potential PET-MAD-S 1.6 cooled 6 melts of about 100 atoms (starting temperature 4100 to 4500 K) at 110 to 120 K/ps, with its pressure corrected to DFT's, to 45% of their starting temperature, and then to 300 K in a few ps. VASP, in r²SCAN+rVV10 without spin, then relaxed each glass's atoms and volume at 0 K. Springs kept the hot anions from pairing. So fast a quench leaves more disorder than a real glass has, and the composition may really crystallise or unmix.", "cell": "Number 1 of 6. One cell's values scatter about the glass's.", "atoms_in_the_cell": {"Al": 9, "B": 2, "N": 11, "O": 50, "Si": 25}, "structure": {"method": "A learned potential's quench, last relaxed in r²SCAN+rVV10 by our DFT code.", "cubic_cell_side_angstrom": 10.644, "positions_angstrom": {"Al": [[2.61, 9.13, 7.9], [7.2, 7.76, 10.09], [5.57, 3.21, 10.17], [1.54, 3.72, 6.54], [5.64, 9.23, 1.34], [9.19, 0.19, 1.26], [3.95, 2.33, 5.61], [0.95, 7.72, 5.48], [9.04, 7.67, 7.65]], "B": [[4.16, 7.83, 6.2], [0.04, 5.73, 8.14]], "N": [[7.18, 3.15, 0.55], [2.69, 7.77, 6.62], [1.97, 0.94, 0.99], [1.49, 10.47, 7.71], [5.7, 9.75, 3.13], [2.5, 2.24, 6.78], [6.93, 7.36, 1.31], [8.28, 9.64, 2.39], [4.45, 7.83, 0.89], [4.8, 2.15, 0.86], [8.45, 8.62, 9.04]], "O": [[2.67, 4.5, 0.07], [10.09, 1.58, 1.85], [6.14, 5.49, 4.8], [8.17, 0.72, 10.24], [4.2, 10.24, 0.59], [7.94, 7.32, 3.91], [0.12, 6.21, 5.84], [0.13, 4.19, 10.63], [7.55, 6.99, 6.5], [0.32, 3.65, 5.33], [9.16, 2.9, 9.13], [10.31, 10.13, 0.14], [0.94, 9.73, 5.11], [1.43, 1.2, 3.61], [6.07, 3.57, 2.98], [6.64, 4.7, 7.34], [3.48, 6.33, 8.96], [1.27, 6.08, 1.51], [6.51, 9.5, 10.31], [9.68, 7.38, 1.92], [4.3, 0.79, 4.84], [3.35, 1.15, 9.31], [1.98, 8.94, 0.02], [2.62, 5.06, 6.7], [3.03, 9.58, 3.56], [9.42, 6.08, 8.25], [3.9, 8.94, 8.96], [5.16, 5.3, 0.28], [4.77, 5.84, 2.76], [10.33, 5.31, 3.35], [6.68, 2.51, 8.84], [0.77, 9.67, 2.36], [8.6, 4.96, 5.16], [7.41, 0.1, 7.73], [0.99, 2.1, 9.07], [1.07, 7.5, 3.77], [5.32, 2.48, 6.61], [4.66, 8.84, 5.48], [7.56, 0.18, 4.96], [4.01, 3.78, 4.54], [9.69, 0.53, 6.49], [1.44, 3.42, 2.12], [0.4, 4.34, 8.01], [4.49, 3.89, 9.01], [1.08, 6.59, 8.32], [6.41, 6.73, 8.96], [10.34, 8.57, 6.74], [4.94, 6.84, 6.77], [7.89, 2.39, 6.53], [7.15, 1.29, 2.5]], "Si": [[7.67, 10.08, 9.22], [1.02, 1.85, 2.15], [3.89, 5.08, 9.87], [8.22, 7.91, 2.39], [6.31, 6.27, 7.45], [0.26, 10.14, 6.59], [5.15, 4.62, 3.81], [1.36, 4.56, 0.99], [1.57, 10.23, 3.65], [10.21, 4.98, 4.92], [7.92, 2.36, 9.96], [1.11, 10.07, 0.8], [0.03, 3.34, 9.28], [4.45, 9.97, 4.26], [6.59, 3.09, 7.24], [2.17, 1.4, 8.17], [7.18, 10.53, 3.37], [3.59, 8.82, 10.54], [6.26, 2.48, 1.82], [0.29, 6.65, 2.66], [5.34, 6.51, 1.4], [3.57, 1.12, 0.32], [8.08, 0.79, 6.38], [2.55, 6.32, 7.63], [7.57, 6.17, 4.98]]}}, "density": {"method": "The volume that VASP's r²SCAN+rVV10 gave after the learned potential's quench.", "known_error": "It was 4% from the measured density (root mean square) in 45 oxide glasses and dense films.", "g_per_cm3": 2.64}, "thermal_conductivity": {"method": "Calculated by the harmonic theory of Allen and Feldman, in r²SCAN+rVV10 without spin, by our plane-wave PAW DFT code. That relaxed the cell's atoms again at its volume, to 0.003 eV/Å, and found its force constants by perturbation theory, at 500 eV and Γ. They were interpolated to 4×4×4 wavevectors, with the long-ranged forces of the Born charges. A mode's diffusivity sums its couplings to the others by the heat flux, and we gave that sum's delta function a Gaussian's standard deviation of 1.6 meV, which is four spacings of the lower half of the modes. The modes have Bose–Einstein statistics, and the structure is frozen at every temperature. Anharmonicity, the long free paths of sound waves, any electrons' heat and a film's interfaces are left out.", "known_error": "It usually reads low, and it failed its check on films. For about 55 bulk oxide glasses at room temperature, it gave a median 0.8 of the measured value, and 0.65 to 1.1 for eight in ten. About a quarter of those were measured as diffusivities, which we multiplied by our own heat capacities. For 19 oxide and nitride films the median was 0.8 too, but that range was 0.5 to 1.6, and it predicted the changes between one laboratory's films no better than assuming none. In–Zn and In–Ga–Zn oxides read 0.45 to 0.75, and no oxide of Hf or Zr could be checked. Other temperatures are nearly unchecked, and the cold values can be much lower still, as Si₃N₄'s was at 100 K.", "at_300_k_w_per_m_k": 1.08, "along_x_y_and_z_at_300_k_w_per_m_k": [1.02, 1.14, 1.07], "by_temperature_w_per_m_k": {"100 K": 0.484, "150 K": 0.71, "200 K": 0.872, "250 K": 0.991, "300 K": 1.08, "400 K": 1.2, "500 K": 1.28, "600 K": 1.32}}, "dielectric_response": {"method": "Perturbation theory in r²SCAN+rVV10 by our DFT code, on a shifted 2×2×2 mesh, with the ions' part from the harmonic modes at Γ. One soft mode can dominate that part in a cell.", "known_error": "These weren't themselves checked against measurements. In 356 oxide cells both constants were a median 2% above those of a method in VASP, whose static constant erred by about 25% against measured oxides. That one was 1.6 to 1.8 times too high for five of nine films with much La or Zr, and only 0.4 to 0.6 of the four highest measured constants, those of Nb₂O₅, SrTa₂O₆, LaLuO₃ and a bismuth borate.", "electronic_dielectric_constant": 2.67, "static_dielectric_constant": 6.18, "mean_born_charges_e": {"Al": 2.66, "B": 2.3, "N": -2.05, "O": -1.75, "Si": 3.27}}, "run_times": ["r²SCAN+rVV10 relaxation, perturbation theory with a field and Allen–Feldman sums in our DFT code (97 atoms): 391 s on 16 vCPUs (AMD EPYC)."]}